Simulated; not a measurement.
{"formula": "YIr4B4", "space_group": "P4_2/n", "property": "pair of antisites", "of": {"defect": "B and Ir on each other's sites", "charge": 0}, "method": {"name": "r²SCAN supercell, relaxed in a fixed cell", "program": "dft", "known_error": "It wasn't checked against measurement; in our tests larger cells changed it by up to 0.52 eV, and may change it by more where the two atoms aren't neighbours or leave their sites."}, "notes": ["Two nearby atoms of unlike elements, from among B, Ir and Y, were exchanged in a supercell of 72 atoms that repeats every 10.8 Å, and all atoms were relaxed in the fixed cell.", "The values leave out spin–orbit coupling."], "structure": {"origin_choice": 2, "cell": {"a": 7.604, "c": 3.961}, "sites": [["Y", "2a", 0.25, 0.25, 0.25], ["Ir", "8g", 0.0894, 0.6408, 0.1378], ["B", "8g", 0.0274, 0.9072, 0.1396]], "relaxed_in": "r²SCAN", "starting_structure": "a calculated one from the Materials Project"}, "values": {"energy_to_exchange_two_nearby_atoms_eV": 4.16}, "ground_state": {"method": "r²SCAN", "program": "dft", "energy_above_hull_meV_per_atom": 0, "magnetic_order": "none"}, "notes_on_the_results": {"notes": ["The cheapest pair that stays exchanged is B–Ir (2.08 Å), whose exchange takes 4.16 eV.", "The mean distance to the atoms that were nearest to each site goes from 1.84 to 2.24 Å with Ir on B's site (1 B) and from 2.12 to 1.82 Å with B on Ir's site (1 Ir and 3 B, which end at 1.67 to 1.95 Å). The distances that shorten by 0.4 Å or more, to under 3.6 Å, are 1 B–Ir from 2.76 to 2.11 Å, 1 B–B from 2.08 to 1.67 Å, 1 B–Ir from 2.94 to 2.47 Å, 1 B–Ir from 3.54 to 2.62 Å, 1 B–Ir from 3.54 to 2.81 Å, 1 B–Ir from 3.94 to 3.27 Å and 1 more, which may include new bonds. In all, 1 B and 1 Ir move by 0.7 to 0.8 Å.", "A learned potential (PET-OMat) finds that B–Ir (2.08 Å) goes back, so DFT started that pair from the undistorted crystal. Also relaxed: B–Ir (2.94 Å), 0.44 eV higher; Ir–Y (3.24 Å) from a pushed guess, 0.74 eV higher; Ir–Y (3.24 Å) from its first guess, 1.29 eV higher. Part of that comparison is only on the relaxation's coarser k-points. Ir–Y (3.12 Å), B–Ir (2.17 Å), B–Ir (2.15 Å), B–Y (2.87 Å) and B–Y (3.42 Å) don't count, since on relaxing one of the two atoms goes back to its own site. But the exchange of B–Y (3.42 Å) then leaves another defect, with an atom of B 1.6 Å from the nearest B site. That takes only about 2.8 eV, on the relaxation's k-points and with no further check, so the crystal may disorder more easily than its swap suggests. Further pairs were relaxed only with that potential, which puts B–Y (3.14 Å) and Ir–Y (3.64 Å) higher, though it can misrank them."]}, "run_times": {"this_property": ["The learned potential PET-OMat, relaxations of a supercell with an antisite pair, 2 runs (72 atoms): 1.7 min (7 defect positions) and 2.0 min (3 defect positions) on 16 vCPUs (AMD EPYC).", "r²SCAN relaxation in a fixed cell, 11 runs (72 atoms, 16 k-points): from 46 s (5 steps) to 3.0 min (25 steps) on 16 vCPUs (AMD EPYC), summing to 20 min.", "r²SCAN single point, 21 runs: from 18 s (18 atoms, 800 k-points) to 6.5 min (72 atoms, 200 k-points) on 16 vCPUs (AMD EPYC), summing to 35 min.", "r²SCAN single point (18 atoms, 64 k-points): 10 s on 4 vCPUs (AMD EPYC).", "Together these used 16 vCPU-hours.", "Its runs, timed or not, include those on the perfect crystal."]}}